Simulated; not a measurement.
{"step": "CH3NH* → CH3N* + H*", "face": "NiSi(010)", "about": "Part of a network of reactions for the thermal atomic layer deposition of NiSi on itself. The slab was cut from the crystal at rev-vdW-DF2's lattice (a = 5.156, b = 3.364, c = 5.600 Å), and is 6.7 Å thick, with its lowest 40% of atoms held and Ni and Si outermost. In rev-vdW-DF2 its surface energy is 16% above that of the lowest face that was tried, (111), at chemical potentials midway between those of the film's equilibria with its two neighbouring solids. In rev-vdW-DF2's tests of this slab with Cl, CO and an adatom, a finer k-mesh than the energies' moved an energy of adsorption by up to 0.01 eV (0.9%), a wider cell (where the site was the same) by 0.05 eV (3.9%), and more held layers by 0.03 eV (2.3%), where the percentages are of those energies' mean size. Large adsorbates in the wide cell also shift the top atoms sideways, by up to 0.5 Å, which those tests don't cover. ", "method": "Plane-wave PAW DFT in our DFT code. rev-vdW-DF2 made the structures and vibrations, from starts that learned potentials proposed, and r²SCAN+rVV10, optB88-vdW and RPBE are single points on those structures. optB88-vdW is close kin to rev-vdW-DF2, so their agreement shows little, and RPBE has no dispersion, so it binds large fragments too weakly. A star marks what is adsorbed. Each fragment is alone in its cell on a clean face, where a film that grows is crowded and rough. Energies are electronic, with no zero-point energy unless they say so. The slab is Ni40Si40, with its lowest 32 atoms held, in a cell of 1.16 nm² by 22.5 Å, with a dipole correction. Its k-mesh is 2×2 shifted for structures and 3×3 shifted for energies, which are extrapolated from a Gaussian smearing of 0.2 eV. Each energy had a search for lower electronic states. rev-vdW-DF2's also tested for a magnet, and the other methods have spin only where it found one. Wavenumbers are with the slab held still, so by the reduced mass the stretch of a bond to one of its atoms is too low, by up to about half where that atom is much the lighter. Reactants and products are each at their lowest found, and apart, from runs that aren't among those timed here. Atoms count as bonded within 1.22 times the sum of their covalent radii plus 0.1 Å, and hollows of different stacking aren't told apart.", "search": "The learned potential PET-MAD began 18 scans and 40 guesses with the bonds half made, and refined the lowest, which it also tried at 24 other places. Another learned potential climbed from 32 copies of the lowest tops. DFT tried 3 of the lowest paths, and a lower one may exist. Moves between sites and conformers are taken to be faster than the step. One calculator jumped between all these structures, which is the likely cause of any warning on its trajectory's energy.", "known_errors": ["Against 15 barriers of small molecules on Ru, Rh, Ir and NiAl, derived from measurements (three are those of functionals that match molecular beams, one of them RPBE), the mean absolute error was 0.41 eV (46% of the mean size) in rev-vdW-DF2, 0.50 (55%) in r²SCAN+rVV10, 0.35 (39%) in optB88-vdW and 0.16 (18%) in RPBE. On average rev-vdW-DF2 put the 7 from the gas 0.56 eV (77%) too low, the 5 splittings on the surface 0.29 eV (31%) too low and the 3 recombinations 0.28 eV (22%) too high. In rev-vdW-DF2, 29 differences between them of over 0.2 eV (0.87 on average) were 58% off, and 86% had the right sign. So rev-vdW-DF2 missed our pass mark (0.2 eV and 25%, with differences under 50% off and 85% right in sign). RPBE met it. Trends between faces are barely tested. No measured case had a halogen, a precursor or a large ligand, or was on Mo or a silicide.", "A random 162 steps were searched again on PET-MAD alone, about three times as hard and from another seed. In rev-vdW-DF2 its top was over 0.1 eV lower (about 14% of a typical barrier) in 24, and that much higher in 11. Only 10 of the lower ones were converged saddles that lead to the products, and those were at most 0.5 eV lower.", "As a test of the program alone, VASP made r²SCAN+rVV10 single points on the same structures for 1099 steps of smaller fragments without spin. Its barriers differed from our DFT code's by a mean 0.004 eV (0.6% of their mean size), and by at most 0.03."], "outcome": "The top is a saddle that was converged on DFT's forces, with a negative curvature along its mode. DFT relaxations from its two sides gave the structures before and after it. Those could stop at 0.05 eV/Å, so either may be a shelf and no true minimum.", "top_above_the_reactants_eV": {"rev-vdW-DF2": 1.04, "r²SCAN+rVV10": 1.12, "optB88-vdW": 1.06, "RPBE": 1.09, "range": "0.08 eV, 7% of their mean size (0.08 eV without RPBE)"}, "reaction_energy_eV": {"rev-vdW-DF2": -0.27, "r²SCAN+rVV10": -0.37, "optB88-vdW": -0.3, "RPBE": -0.23, "range": "0.14 eV, 48% of their mean size (0.10 eV without RPBE)", "signs": "agree"}, "rates": {"about": "By transition-state theory, at kT/h over the highest in free energy of the top and the two sides, with no tunnelling, diffusion or count of equivalent paths. Where two fragments meet, a constant is per site, and is to be multiplied by both coverages. The adsorbate's atoms vibrate harmonically on a rigid slab, with imaginary modes and those under 50 cm⁻¹ raised to that, which understates the entropy of what is loosely bound.", "°C": [200, 300, 400], "forward": {"rev-vdW-DF2_zero_point_change_to_the_top_eV": -0.22, "rev-vdW-DF2_prefactor_over_the_top_at_300_°C_per_s": "1.2e+13", "log10_rate_constant_per_s": {"rev-vdW-DF2": [4.3, 5.9, 7.1], "r²SCAN+rVV10": [3.4, 5.2, 6.4], "optB88-vdW": [4.0, 5.7, 6.9], "RPBE": [3.8, 5.5, 6.7], "range": [0.9, 0.7, 0.7], "range_without_RPBE": [0.9, 0.7, 0.7]}}, "backward": {"rev-vdW-DF2_zero_point_change_to_the_top_eV": -0.09, "rev-vdW-DF2_prefactor_over_the_top_at_300_°C_per_s": "1.1e+13", "log10_rate_constant_per_s": {"rev-vdW-DF2": [0.1, 2.4, 4.0], "r²SCAN+rVV10": [-1.9, 0.8, 2.7], "optB88-vdW": [-0.6, 1.9, 3.6], "RPBE": [0.0, 2.3, 4.0], "range": [2.0, 1.6, 1.3], "range_without_RPBE": [2.0, 1.6, 1.3]}}}, "in_rev-vdW-DF2": {"apart": {"CH3NH*": "N to 2 Si", "CH3N*": "N to 1 Ni and 2 Si", "H*": "H to 1 Si"}, "along_the_path": {"before": {"eV_against_the_top_on_the_structures_mesh": -1.03, "parting_N5–H6_Å": 1.04, "bonded": "N to 2 Si"}, "top": {"eV_against_the_top_on_the_structures_mesh": 0.0, "parting_N5–H6_Å": 1.57, "bonded": "N to 2 Si; H to 1 Ni"}, "after": {"eV_against_the_top_on_the_structures_mesh": -0.87, "parting_N5–H6_Å": 2.65, "bonded": "N to 1 Ni and 2 Si; H to 2 Ni"}}, "at_the_top": {"bonds_to_the_slab_Å": {"N5–Si(s)": [1.83, 1.87], "H6–Ni(s)": [1.62]}, "own_bonds_Å": {"C1–H2": 1.1, "C1–H3": 1.1, "C1–H4": 1.1, "C1–N5": 1.47}, "bader_charge_e": -1.18, "bader_charges_e": {"C1": 0.31, "H2": 0.02, "H3": 0.02, "H4": 0.02, "N5": -1.61, "H6": 0.05}, "work_function_eV": {"clean": 5.01, "with_it": 4.61}, "d_band_centre_of_the_bonded_atoms_when_clean_eV": -1.77, "largest_move_of_a_slab_atom_Å": 0.32, "wavenumbers_cm-1": "875i 95 144 165 296 401 503 641 1022 1062 1080 1114 1383 1427 1430 2903 2970 3005", "structure_Å": "C1 0.00 0.00 2.55; H2 0.86 -0.35 3.15; H3 -0.42 0.90 3.02; H4 -0.77 -0.79 2.56; N5 0.43 0.29 1.18; H6 1.84 0.93 0.93; Si(s) 1.36 -0.89 0.06; Si(s) -0.57 1.28 0.02; Ni(s) 3.05 0.62 -0.10"}}, "run_times": ["a search for a fragment's poses with the learned potential PET-MAD (86 atoms): 251 s on 16 vCPUs (AMD EPYC).", "a search for a step's saddles with the learned potential PET-MAD (86 atoms): 726 s on 16 vCPUs (AMD EPYC).", "rev-vdW-DF2 search for a saddle and its ends in our DFT code, with the learned potential PET-MAD choosing the steps (86 atoms): 1,117 s on 16 vCPUs (Intel Xeon).", "rev-vdW-DF2 relaxation of a slab in our DFT code (80 atoms): 40 s on 16 vCPUs (Intel Xeon).", "rev-vdW-DF2 single point on a slab in our DFT code, with a search for lower electronic states, 3 runs (80 to 86 atoms): 25 to 347 s each on 16 vCPUs (AMD EPYC, Intel Xeon).", "r²SCAN+rVV10 single point on a slab in our DFT code, with a search for lower electronic states, 2 runs (80 to 86 atoms): 243 to 417 s each on 16 vCPUs (Intel Xeon).", "optB88-vdW single point on a slab in our DFT code, with a search for lower electronic states, 2 runs (80 to 86 atoms): 47 to 48 s each on 16 vCPUs (AMD EPYC, Intel Xeon).", "RPBE single point on a slab in our DFT code, with a search for lower electronic states, 2 runs (80 to 86 atoms): 28 to 77 s each on 16 vCPUs (AMD EPYC).", "searches for saddles and their ends with a learned potential, and not DFT (86 atoms): 21 s on one shared H100.", "rev-vdW-DF2 force constants of an adsorbate by finite differences in our DFT code (86 atoms): 602 s on 16 vCPUs (AMD EPYC)."]}